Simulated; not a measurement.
{"formula": "La2Zn", "space_group": "P4/mmm", "property": "magnetic moments under pressure", "method": {"name": "r²SCAN, from cells of slightly less and more volume with the shape and atoms relaxed, at 0 K", "program": "dft", "known_error": "In our tests of r²SCAN on three strongly magnetic metals, the net moment's fall with pressure was within 12% of the measured one in two of them, but three times too small in YFe₂, and in 29 crystals whose d ln m/d ln V was 1 or more, another meta-GGA found no magnetic order in half, and typically differed by a factor of two in the rest."}, "notes": ["The remaining notes are on the crystal's structure and ground state.", "r²SCAN can give a metal moments that are too large, or that the real one lacks, and can choose the wrong order."], "values": {"log_moment_slope_with_log_volume": 1.75, "hydrostatic_bulk_modulus_GPa": 36.5}, "structure": {"cell": {"a": 3.801, "c": 12.651}, "sites": [["La", "1a", 0, 0, 0], ["La", "1d", 0.5, 0.5, 0.5], ["La", "2g", 0, 0, 0.2885], ["Zn", "2h", 0.5, 0.5, 0.148]], "relaxed_in": "r²SCAN", "starting_structure": "a calculated one from the Alexandria database"}, "ground_state": {"method": "r²SCAN", "program": "dft", "energy_above_hull_meV_per_atom": 10, "magnetic_order": "antiferromagnetic"}, "notes_on_the_results": {"notes": ["With 2% less and more volume (steps of 0.02 in ln V), and the shape and atoms relaxed, in the same magnetic order, the pressure changes by +0.75 and −0.71 GPa, which is a bulk modulus of 36.5 GPa. Each 1% of volume changes a by 0.32% and c by 0.37%.", "The integral of the spin density's size, which is 0.39 μB per atom, changes by −3.82% when squeezed and by +3.17% when stretched, so d ln m/d ln V is 1.75.", "The remaining notes are on the crystal's structure and ground state.", "The crystal lies 10 meV per atom above another structure of this formula, one built by analogy with a form of La₂Mg, in space group I4/mmm."]}, "run_times": {"this_property": ["r²SCAN relaxation in a fixed cell, 5 runs (12 atoms, 242 k-points, spin-polarised): from 23 s (1 step) to 65 s (3 steps) on 16 vCPUs, summing to 3.4 min."]}}